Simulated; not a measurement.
{"formula": "Cs2V3MoF12", "space_group": "R-3m", "property": "plasma frequency and Fermi velocity", "method": {"name": "r²SCAN+U (U = 1 eV on V and 2.7 eV on Mo)", "program": "The DFT code and BoltzTraP2 26.3.1", "known_error": "In our tests on 28 metals, its plasma frequencies missed the measured ones by 13% in the median and were mostly too high, most of all in the magnets Fe and FeSn, at 1.7 and 2.6 times the measured."}, "notes": ["BoltzTraP2 interpolated the bands from 11726 irreducible k-points. The sums over the Fermi surface are at 300 K, without spin–orbit coupling. The plasma frequency is Drude's, unscreened. All electrons are taken to have one mean free path λ, which isn't calculated. Correlations that make electrons heavier are left out.", "These figures depend on the U, and this method can leave a real Mott insulator metallic.", "These are the figures of the magnetic order that is given, and can change much with that order.", "The remaining notes are on the crystal's structure and ground state.", "r²SCAN+U can choose the wrong magnetic order, or give one to a crystal that really has none."], "caution": "Some of these results are doubtful; see the notes after them.", "values": {"plasma_frequency_eV": 0.33, "rms_fermi_velocity_1e5_m_per_s": 1.05, "resistivity_times_mean_free_path_1e-16_ohm_m2": 481, "lowest_plasma_frequency_eV": 0.01, "highest_plasma_frequency_eV": 0.4, "resistivity_times_mean_free_path_along_best_axis_1e-16_ohm_m2": 321, "resistivity_times_mean_free_path_along_worst_axis_1e-16_ohm_m2": null, "spin_polarisation_of_current_percent": 100}, "structure": {"cell": {"a": 7.487, "c": 18.557}, "sites": [["Cs", "6c", 0, 0, 0.3805], ["V", "9d", 0.5, 0, 0.5], ["Mo", "3a", 0, 0, 0], ["F", "18h", 0.1283, 0.8717, 0.1884], ["F", "18h", 0.1352, 0.8648, 0.9417]], "relaxed_in": "r²SCAN+U (U = 1 eV on V and 2.7 eV on Mo)", "starting_structure": "a calculated one from the Alexandria database"}, "ground_state": {"method": "r²SCAN+U", "program": "dft", "energy_above_hull_meV_per_atom": 0, "magnetic_order": "ferromagnetic", "kind_of_order_is_decided_in_this_method": false}, "notes_on_the_results": {"notes": ["The plasma frequency is 0.40 eV in the ab plane and 0.01 along c, with a root mean square of 0.33.", "The resistivity times λ is 321 × 10⁻¹⁶ Ω m² in the ab plane and over 100000 along c, with a harmonic mean of 481. A product of over 999 isn't given as a value, since it is only rough, and the k-mesh's noise can make it far too low.", "The mean plasma frequency is 0.33 eV for the majority spin and 0.00 eV for the minority spin, which add in squares. In these sums the two spins have 0.06 and 0.00 states per eV and atom. With one relaxation time, the current's spin polarisation is 100%, in favour of the majority spin.", "A plasma frequency under 0.2 eV may be mostly the k-mesh's noise.", "In this method it has few carriers, whose number rests on a slight overlap of the bands, so these figures are only rough.", "The remaining notes are on the crystal's structure and ground state.", "The lowest calculated mixture of competing phases rests on the fitted energy of Mo, with which that metal's compounds are usually off by 0.1 eV for each of its atoms, and seldom by over 0.3. Alloys and other metal-rich compounds of Mo are left out in r²SCAN+U, and one of them might lower the mixture.", "The magnetic order is undecided, since the lowest states are too close to rank with confidence.", "The crystal comes out as a metal with its U, which suits insulators: a U favours moments, and an order of charges or orbitals that would open a gap can be missed."]}, "run_times": {"this_property": ["r²SCAN+U single point with band energies, 25 runs (18 atoms, 400 k-points, spin-polarised): from 31 s (bands at 40 k-points) to 3.8 min (bands at 1,303 k-points) on 16 vCPUs (Intel Xeon), summing to 49 min.", "BoltzTraP2, band interpolation and Boltzmann transport, 5 runs (18 atoms, 3 bands): from 2 s (198 irreducible k-points) to 11 s (1,469 irreducible k-points) on 4 vCPUs (AMD EPYC), summing to 23 s.", "BoltzTraP2, band interpolation and Boltzmann transport, 2 runs (18 atoms, 3 bands): 56 s (4,237 irreducible k-points) and 11 min (11,726 irreducible k-points) on 32 vCPUs.", "Together these used 19 vCPU-hours."]}}